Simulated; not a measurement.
{"formula": "Al2O3", "crystal": "Al2O3", "space_group": "R-3c", "property": "how much a point defect lowers the lattice thermal conductivity", "of": {"defect": "P on O's site", "site": "18e (0.3063, 0, 0.25)", "charge": 0, "unpaired_electrons": 1, "guest's_distance_from_that_site_in_r²SCAN_Å": 0.18, "masses_amu": {"P": 31.0, "O": 16.0}, "1e20_per_cm3_as_percent_of_the_atoms": 0.085}, "series": ["Defects on O's site in Al2O3, at a charge of 0, as scatterers of heat", "P on O's site in Al2O3, at each charge, as a scatterer of heat", "P on O's site in different crystals, at a charge of 0, as a scatterer of heat"], "method": {"programs": "VASP 6.6.1 for the forces, phono3py 4.13 for three-phonon scattering and the Boltzmann equation, FourPhonon 1.3 for four-phonon scattering, and our own scripts for the sum over the three lowest branches, isotope scattering (by Tamura's formula), relaxations, force constants and T-matrix", "steps": ["The defect's spin and starting structure were taken from a separate search of ours in VASP, among several structures. By that search's energies in r²SCAN, set against HSE06's band edges, this is its stable charge for Fermi levels from 3.56 to 4.6 eV above the valence-band top, in a gap of 8.11 eV.", "It was relaxed in r²SCAN in supercells of 80 and 160 sites, and from r²SCAN's structure in HSE06 and in PBEsol in 80, each at that method's own lattice constants, with its spin held. Its distances and stretching constants are given for the large supercell in r²SCAN, and for the small one in the other two. ", "In each of those, force constants were calculated for the guest and its first neighbours, and for any far-moved or spin-bearing atoms and their neighbours, by moves of ±0.02 Å, with symmetry used for equivalent atoms. In r²SCAN's small supercell that was done for the nearest 17 atoms, out to about the second neighbours, and every method takes the outer ones' part from there. In r²SCAN's large supercell it was also done for 4 atoms at the ends of the bonds beyond those that the strain weakens most, and every method takes their part from there. HSE06 and PBEsol take the change from the small supercell to the large one from r²SCAN. Further out, to about 8 Å, the change in the force constants comes from the defect's strain and the pure crystal's third-order constants.", "Each phonon's rate of scattering is the T-matrix's, which holds to all orders for one defect in an endless crystal (after Mingo and others, 2010). It's averaged over the defect's orientations, multiplied by the concentration, and added to the phonon's other rates. A rate that is given for a frequency is a weighted mean over the phonons within about 12% of it, each scaled to it as the fourth power (or within about 20% and as the square, for the pure crystal's). So near a sharp resonance it can be far from the rate at that very frequency. Mass and bonds interfere, so their separate parts don't add up to the whole. A resonance here is a frequency at which one scattering channel's phase shift rises through an odd multiple of π/2, where that channel scatters as strongly as it can. It may be sharp or very broad, and is counted only if the shift goes on by at least 0.1π before it falls back. The shifts are found with the crystal's spectrum smoothed over about 0.2% of its highest frequency, so a resonance that needs a sharper feature of that spectrum, such as a flat band's edge, isn't counted. In 200 tests on coarser grids of frequencies and wavevectors, 96% gave the same result within 3%. In the others the lowest resonance moved by up to 60%, or was found on only one grid.", "The pure crystal was relaxed in each method, at 0 K and with no thermal expansion. HSE06's was relaxed in r²SCAN with the hybrid's change in the forces and stress added, as found in a supercell of 80 atoms.", "Its harmonic force constants come from moving each atom by ±0.02 Å, in r²SCAN in a supercell of 160 atoms. HSE06's and PBEsol's are those, plus the method's own difference from r²SCAN in 80 atoms. Each supercell has one k-point, away from Γ, and a cutoff of 420 eV. The dipoles' long-range part has VASP's Born charges in PBEsol, and the electronic permittivity in r²SCAN from our DFT code. It's multiplied by 1.01 in HSE06 and 0.92 in PBEsol, as fitted to their distant force constants.", "Its third- and fourth-order constants were fitted to the forces in small, randomly shaken supercells, in r²SCAN and in PBEsol. HSE06 has no fit of its own. It takes r²SCAN's, with the third order multiplied by 0.99, the ratio of the two methods' cubic forces in one shaken supercell.", "The conductivity is the lattice's alone, with three-phonon, four-phonon and natural isotope scattering, and is a mean over directions unless one is named. Relaxation times were summed over a mesh of 2,535 wavevectors, except in the three lowest branches, which our own script summed over 6,000 distinct ones that crowd towards Γ. There the three- and four-phonon rates are interpolated, with the three-phonon ones near Γ calculated on meshes two and four times as fine. For longer waves than were calculated, both are taken to fall as the square of the frequency. What the full solution of the Boltzmann equation adds to the relaxation times' result was taken from a mesh of 441 wavevectors, and the tunnelling between branches was added."], "known_error": "This method missed our pass mark against measurements at 300 K. For 11 impurities that give few free carriers, r²SCAN's added thermal resistivity is typically off by a factor of 1.6, either way, where the mark was 1.5. The worst three are off by 2.5 to 3, and the conductivity itself typically by 22%. Of 21 pairs of their samples that differ clearly, 15 are in the right order. A twelfth impurity gave no result. No oxide is in that check. The change in the force constants is cut off beyond the nearest atoms, in every method alike. Against r²SCAN's own forces for a frozen sound wave, on ten dopants, that put the bonds' part of the scattering off by about 10% in the middle of the acoustic band, and by a typical factor of 1.5 (2.7 at worst) at the lowest frequencies tested, either way. Against published calculations of 12 defects, r²SCAN's added resistivity is within 40% for nine. For three shallow dopants it's about two to four times smaller than theirs, which we haven't explained."}, "results": {"r²SCAN": {"mean_conductivity_at_300_K_W_per_m_K": {"pure": 38.8, "1e17 per cm³": 38.8, "1e18 per cm³": 38.7, "1e19 per cm³": 37.3, "1e20 per cm³": 29.2, "1e21 per cm³": 15.1}, "defects_per_cm3_that_lower_it_by": {"a tenth": 2.8e+19, "half": 4.6e+20}, "with_1e20_defects_per_cm3": {"fall_at_300_K_percent": 25, "added_thermal_resistivity_at_300_K_m_K_per_kW": 8.5, "conductivity_at_300_K_with_part_of_the_scattering_W_per_m_K": {"the change of mass alone": 37.8, "the change of the bonds alone": 29.5}, "other_conductivities_W_per_m_K": {"across c, at 300 K": {"pure": 38.9, "with_defects": 29.5}, "along c, at 300 K": {"pure": 38.7, "with_defects": 28.4}, "at 200 K": {"pure": 76.0, "with_defects": 48.2}, "at 400 K": {"pure": 26.5, "with_defects": 21.6}, "at 600 K": {"pure": 16.7, "with_defects": 14.8}, "with boundaries that limit free paths to 20 nm, at 300 K": {"pure": 13.3, "with_defects": 10.6}, "with boundaries that limit free paths to 100 nm, at 300 K": {"pure": 22.5, "with_defects": 16.5}, "with boundaries that limit free paths to 1000 nm, at 300 K": {"pure": 32.2, "with_defects": 23.2}}, "below_which_half_of_the_heat_is_carried_by_relaxation_times_at_300_K": {"frequency_THz": {"pure": 5.1}, "free_path_nm": {"pure": 53}}, "mean_scattering_rates_of_phonons_at_300_K_per_ns": {"2 THz": {"by_the_defects": 1.2, "by_their_mass_alone": 0.022, "by_their_bonds_alone": 1.1, "in_the_pure_crystal": 33}, "3 THz": {"by_the_defects": 7.3, "by_their_mass_alone": 0.12, "by_their_bonds_alone": 7.0, "in_the_pure_crystal": 75}, "4 THz": {"by_the_defects": 38, "by_their_mass_alone": 0.41, "by_their_bonds_alone": 32, "in_the_pure_crystal": 130}, "6 THz": {"by_the_defects": 240, "by_their_mass_alone": 3.1, "by_their_bonds_alone": 210, "in_the_pure_crystal": 260}, "8 THz": {"by_the_defects": 180, "by_their_mass_alone": 11, "by_their_bonds_alone": 180, "in_the_pure_crystal": 360}, "12 THz": {"by_the_defects": 190, "by_their_mass_alone": 26, "by_their_bonds_alone": 190, "in_the_pure_crystal": 350}}}, "lowest_resonance": {"frequency_THz": 4.8}, "the_guest's_neighbours": [{"to": "2 Al", "distance_Å": 2.11, "stretching_constant_eV_per_Å2": 18.7}, {"to": "2 Al", "distance_Å": 2.23, "stretching_constant_eV_per_Å2": 10.1}], "O's_neighbours_in_the_pure_crystal": [{"to": "2 Al", "distance_Å": 1.85, "stretching_constant_eV_per_Å2": 6.7}, {"to": "2 Al", "distance_Å": 1.97, "stretching_constant_eV_per_Å2": 1.5}], "principal_stiffnesses_against_moving_that_atom_alone_eV_per_Å2": {"P": [9.5, 28.5, 40.1], "O in the pure crystal": [12.8, 19.9, 25.5]}}, "HSE06": {"mean_conductivity_at_300_K_W_per_m_K": {"pure": 36.7, "1e17 per cm³": 36.7, "1e18 per cm³": 36.5, "1e19 per cm³": 35.3, "1e20 per cm³": 27.8, "1e21 per cm³": 14.5}, "defects_per_cm3_that_lower_it_by": {"a tenth": 3e+19, "half": 4.9e+20}, "with_1e20_defects_per_cm3": {"fall_at_300_K_percent": 24, "added_thermal_resistivity_at_300_K_m_K_per_kW": 8.6, "conductivity_at_300_K_with_part_of_the_scattering_W_per_m_K": {"the change of mass alone": 35.8, "the change of the bonds alone": 28.1}, "other_conductivities_W_per_m_K": {"across c, at 300 K": {"pure": 36.7, "with_defects": 28.2}, "along c, at 300 K": {"pure": 36.6, "with_defects": 27.2}, "at 200 K": {"pure": 71.3, "with_defects": 45.8}, "at 400 K": {"pure": 25.2, "with_defects": 20.7}, "at 600 K": {"pure": 15.9, "with_defects": 14.1}, "with boundaries that limit free paths to 20 nm, at 300 K": {"pure": 12.9, "with_defects": 10.3}, "with boundaries that limit free paths to 100 nm, at 300 K": {"pure": 21.5, "with_defects": 15.9}, "with boundaries that limit free paths to 1000 nm, at 300 K": {"pure": 30.5, "with_defects": 22.3}}, "below_which_half_of_the_heat_is_carried_by_relaxation_times_at_300_K": {"frequency_THz": {"pure": 5.1}, "free_path_nm": {"pure": 51}}, "mean_scattering_rates_of_phonons_at_300_K_per_ns": {"2 THz": {"by_the_defects": 1.3, "by_their_mass_alone": 0.023, "by_their_bonds_alone": 1.2, "in_the_pure_crystal": 35}, "3 THz": {"by_the_defects": 8.1, "by_their_mass_alone": 0.12, "by_their_bonds_alone": 7.7, "in_the_pure_crystal": 80}, "4 THz": {"by_the_defects": 43, "by_their_mass_alone": 0.43, "by_their_bonds_alone": 36, "in_the_pure_crystal": 140}, "6 THz": {"by_the_defects": 240, "by_their_mass_alone": 3.2, "by_their_bonds_alone": 210, "in_the_pure_crystal": 280}, "8 THz": {"by_the_defects": 180, "by_their_mass_alone": 11, "by_their_bonds_alone": 180, "in_the_pure_crystal": 380}, "12 THz": {"by_the_defects": 190, "by_their_mass_alone": 26, "by_their_bonds_alone": 190, "in_the_pure_crystal": 380}}}, "lowest_resonance": {"frequency_THz": 4.7}, "the_guest's_neighbours": [{"to": "2 Al", "distance_Å": 2.1, "stretching_constant_eV_per_Å2": 18.9}, {"to": "2 Al", "distance_Å": 2.23, "stretching_constant_eV_per_Å2": 10.0}], "O's_neighbours_in_the_pure_crystal": [{"to": "2 Al", "distance_Å": 1.85, "stretching_constant_eV_per_Å2": 6.4}, {"to": "2 Al", "distance_Å": 1.97, "stretching_constant_eV_per_Å2": 1.4}], "principal_stiffnesses_against_moving_that_atom_alone_eV_per_Å2": {"P": [9.3, 28.0, 39.5], "O in the pure crystal": [12.7, 19.8, 25.4]}}, "PBEsol": {"mean_conductivity_at_300_K_W_per_m_K": {"pure": 35.9, "1e17 per cm³": 35.9, "1e18 per cm³": 35.8, "1e19 per cm³": 34.5, "1e20 per cm³": 27.2, "1e21 per cm³": 14.1}, "defects_per_cm3_that_lower_it_by": {"a tenth": 2.9e+19, "half": 4.8e+20}, "with_1e20_defects_per_cm3": {"fall_at_300_K_percent": 24, "added_thermal_resistivity_at_300_K_m_K_per_kW": 8.9, "conductivity_at_300_K_with_part_of_the_scattering_W_per_m_K": {"the change of mass alone": 35.0, "the change of the bonds alone": 27.5}, "other_conductivities_W_per_m_K": {"across c, at 300 K": {"pure": 36.1, "with_defects": 27.7}, "along c, at 300 K": {"pure": 35.5, "with_defects": 26.3}, "at 200 K": {"pure": 69.5, "with_defects": 44.6}, "at 400 K": {"pure": 24.7, "with_defects": 20.2}, "at 600 K": {"pure": 15.6, "with_defects": 13.8}, "with boundaries that limit free paths to 20 nm, at 300 K": {"pure": 12.7, "with_defects": 10.2}, "with boundaries that limit free paths to 100 nm, at 300 K": {"pure": 21.2, "with_defects": 15.6}, "with boundaries that limit free paths to 1000 nm, at 300 K": {"pure": 29.9, "with_defects": 21.8}}, "below_which_half_of_the_heat_is_carried_by_relaxation_times_at_300_K": {"frequency_THz": {"pure": 5.0}, "free_path_nm": {"pure": 49}}, "mean_scattering_rates_of_phonons_at_300_K_per_ns": {"2 THz": {"by_the_defects": 1.3, "by_their_mass_alone": 0.025, "by_their_bonds_alone": 1.3, "in_the_pure_crystal": 36}, "3 THz": {"by_the_defects": 8.6, "by_their_mass_alone": 0.14, "by_their_bonds_alone": 8.1, "in_the_pure_crystal": 81}, "4 THz": {"by_the_defects": 53, "by_their_mass_alone": 0.49, "by_their_bonds_alone": 39, "in_the_pure_crystal": 140}, "6 THz": {"by_the_defects": 220, "by_their_mass_alone": 4.1, "by_their_bonds_alone": 190, "in_the_pure_crystal": 280}, "8 THz": {"by_the_defects": 180, "by_their_mass_alone": 14, "by_their_bonds_alone": 170, "in_the_pure_crystal": 360}, "12 THz": {"by_the_defects": 190, "by_their_mass_alone": 27, "by_their_bonds_alone": 190, "in_the_pure_crystal": 380}}}, "lowest_resonance": {"frequency_THz": 4.6}, "the_guest's_neighbours": [{"to": "2 Al", "distance_Å": 2.11, "stretching_constant_eV_per_Å2": 18.3}, {"to": "2 Al", "distance_Å": 2.23, "stretching_constant_eV_per_Å2": 9.8}], "O's_neighbours_in_the_pure_crystal": [{"to": "2 Al", "distance_Å": 1.86, "stretching_constant_eV_per_Å2": 6.4}, {"to": "2 Al", "distance_Å": 1.97, "stretching_constant_eV_per_Å2": 1.6}], "principal_stiffnesses_against_moving_that_atom_alone_eV_per_Å2": {"P": [8.3, 26.3, 37.6], "O in the pure crystal": [11.6, 18.5, 23.9]}}}, "agreement": "At 300 K, 1e20 of these defects per cm³ lower the mean conductivity by 25% in r²SCAN, 24% in HSE06 and 24% in PBEsol. So the methods agree closely on the added resistivity, whose largest value is 1.05 times the smallest. Beside that of the O that it replaces, the guest's mean stiffness is 34% higher in r²SCAN, 33% higher in HSE06 and 33% higher in PBEsol. In every method the change of the bonds alone scatters more than that of mass. The lowest resonance is at 4.8 THz in r²SCAN, 4.7 THz in HSE06 and 4.6 THz in PBEsol.", "structure": {"host": {"cell_in_Å": {"r²SCAN": {"a": 4.754, "c": 12.98}, "HSE06": {"a": 4.751, "c": 12.973}, "PBEsol": {"a": 4.773, "c": 13.008}}, "sites_in_r²SCAN": [["Al", "12c", 0.0, 0.0, 0.1482], ["O", "18e", 0.3063, 0.0, 0.25]], "starting_structure": "a measured one from the Crystallography Open Database"}, "the_guest's_place_in_r²SCAN_as_fractions_of_the_cell": [0.344, 0.0, 0.25], "nearby_atoms_in_r²SCAN_in_Å_from_the_guest_with_x_along_a_and_y_in_the_plane_of_a_and_b": [["P", 0.0, 0.0, 0.0], ["Al", 0.94, 1.61, -0.97], ["Al", 0.94, -1.61, 0.97], ["Al", -1.73, 0.12, -1.4], ["Al", -1.73, -0.12, 1.4], ["O", 1.55, 0.17, -2.24], ["O", 1.55, -0.17, 2.24], ["O", -0.92, -1.45, -2.15], ["O", -0.92, 1.45, 2.15], ["O", -2.46, 1.3, -0.03], ["O", -0.72, 1.44, -2.27], ["O", -0.72, -1.44, 2.27], ["O", -2.46, -1.3, 0.03], ["O", 2.52, -1.31, 0.05], ["O", 2.52, 1.31, -0.05], ["O", 0.02, 2.93, -0.04], ["O", 0.02, -2.93, 0.04]]}, "notes": {"on all the methods": ["These values are for this defect alone, spread at random, with no clusters or precipitates. The higher concentrations may be far more than the crystal can dissolve.", "Scattering by the defect's spin, or by its hopping between equivalent distortions, is left out.", "Spin–orbit coupling is left out.", "In r²SCAN, the added resistivity at 1e20 per cm³ changes by 0.32% without the finest mesh of wavevectors, by relaxation times, and by 8.4% if the second neighbours' own force constants come from the strain alone.", "One of the pure crystal's shear moduli can be found from its long waves in two ways, which elasticity requires to agree. As speeds of sound, they differ by 7% in r²SCAN, probably from errors in the supercell's most distant force constants. ", "The pure crystal's own force constants and scattering rates were calculated once beforehand, in 304 core-hours, which the runs below leave out."]}, "run_times": ["r²SCAN relaxation in VASP (80 atoms): 727 s on 16 vCPUs (AMD EPYC).", "r²SCAN force constants in VASP, 3 runs (80 atoms): 490 to 1,811 s each on 16 vCPUs (AMD EPYC, Intel Xeon).", "the change in the force constants, and the supercell's stability, 5 runs: 1 to 3 s each on 4 vCPUs (AMD EPYC, Intel Xeon).", "r²SCAN relaxation in VASP (160 atoms): 783 s on 32 vCPUs (Intel Xeon).", "r²SCAN force constants in VASP, 5 runs (160 atoms): 843 to 2,032 s each on 32 vCPUs (AMD EPYC).", "the T-matrix, and the Boltzmann equation in phono3py, 3 runs: 183 to 185 s each on 16 vCPUs (Intel Xeon).", "the scattering's phase shifts, for any resonances, 3 runs: 62 to 72 s each on 16 vCPUs (AMD EPYC, Intel Xeon).", "HSE06 relaxation in VASP (80 atoms): 1,074 s on 16 vCPUs (AMD EPYC).", "HSE06 single point, with the orbitals' phases, in VASP (80 atoms): 567 s on 16 vCPUs (AMD EPYC).", "HSE06 force constants in VASP, 3 runs (80 atoms): 1,606 to 2,864 s each on 16 vCPUs (AMD EPYC).", "PBEsol relaxation in VASP (80 atoms): 173 s on 16 vCPUs (AMD EPYC).", "PBEsol force constants in VASP (80 atoms): 924 s on 16 vCPUs (AMD EPYC)."]}